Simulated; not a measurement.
{"formula": "CsMgAuSe2", "space_group": "Cmme", "property": "relaxed structure and formation energy", "method": {"name": "r²SCAN+rVV10", "program": "our DFT code"}, "notes": ["A learned potential took the relaxation's first steps, and DFT finished it. No distortion of lower symmetry was looked for, except any that an order of spins or orbitals brings, so the crystal may be unstable against one.", "The values with spin–orbit coupling rest on a further run, with no atom moved. All the others leave it out. In our tests on six compounds, our DFT code and VASP differed by 0.01 eV per atom on average in the coupling's effect on the formation energy.", "The hull is built from a list of measured and predicted phases of these elements, in the same method. Most of those were relaxed by a learned potential and then loosely by DFT, which in a few left the potential's cell as it was.", "In our tests the cohesive energies of 22 transition metals missed by 0.4 eV per atom on average, and a compound carries its elements' errors in proportion.", "The formation energy is relative to bcc Cs, hcp Mg, fcc Au and trigonal Se.", "Our list of phases has no other structure of this formula, so none was compared.", "The gap in r²SCAN+rVV10 is typically 20 to 30% too narrow, by our tests.", "With spin–orbit coupling a gap in r²SCAN+rVV10 is usually too narrow, so it needn't be nearer the real one than the gap without."], "values": {"formation_energy_eV_per_atom": -1.13, "energy_above_hull_meV_per_atom": 0, "cohesive_energy_eV_per_atom": 3.49, "band_gap_eV": 2.45, "gap_is_direct": true, "least_direct_gap_eV": 2.45, "density_g_per_cm3": 5.83, "volume_Å3_per_atom": 29.16, "magnetic_order": "none", "formation_energy_with_spin_orbit_eV_per_atom": -1.12, "band_gap_with_spin_orbit_eV": 2.25, "least_direct_gap_with_spin_orbit_eV": 2.25, "dimensions_of_bonding": 3, "is_polar": false, "nearest_neighbours_Å": {"Au–Se": 2.44, "Mg–Se": 2.6, "Cs–Se": 3.64}, "neighbours": {"Cs": "8 Se (2 at 3.64, 2 at 3.78 and 4 at 3.85 Å) and 2 Au at 3.84 Å [CsSe₈ cube]", "Mg": "4 Se at 2.60 Å [MgSe₄ tetrahedron, angles 103 to 122°]", "Au": "2 Se at 2.44 Å (180° apart)", "Se": "1 Au at 2.44 Å, 2 Mg at 2.60 Å and 4 Cs (1 at 3.64, 1 at 3.78 and 2 at 3.85 Å)"}, "shortest_distances_of_other_pairs_Å": {"Mg–Mg": 3.25, "Au–Au": 3.25, "Mg–Au": 3.51}, "lowest_mixture_of_other_formulas": [{"formula": "Cs2Mg3Se4", "space_group": "Ibam", "share_of_atoms": 0.6, "formation_energy_eV_per_atom": -1.533, "structure_is_by_analogy": true}, {"formula": "CsAu3Se2", "space_group": "P-3m1", "share_of_atoms": 0.4, "formation_energy_eV_per_atom": -0.477, "structure_is_from": "the Materials Project"}], "energy_above_that_mixture_meV_per_atom": -20}, "structure": {"cell": {"a": 6.497, "b": 14.404, "c": 6.231}, "sites": [["Cs", "4g", 0, 0.25, 0.2843], ["Mg", "4a", 0.25, 0, 0], ["Au", "4d", 0, 0, 0.5], ["Se", "8m", 0, 0.1103, 0.7971]], "relaxed_in": "r²SCAN+rVV10", "before_relaxation": {"source": "a calculated one, made by putting other elements into a structure from the Materials Project or the Crystallography Open Database and relaxing it with the learned potential PET-OMat", "space_group": "Cmme", "cell": {"a": 6.722, "b": 14.713, "c": 6.335}, "sites": [["Cs", "4g", 0, 0.25, 0.28], ["Mg", "4a", 0.25, 0, 0], ["Au", "4d", 0, 0, 0.5], ["Se", "8m", 0, 0.1072, 0.7982]]}}, "notes_on_the_results": {"notes": ["Through its 4 Se, Mg shares edges with 2 Mg. That count leaves out Cs and Au.", "The relaxed crystal is itself among the listed phases, one from Alexandria.", "No moments survive from a start with parallel spins.", "The band gap is direct, at the zone-boundary point k = (0, 1, 0). Here k is in the reciprocal axes of the conventional cell."], "on_the_method": {"known_error": "On compounds with a large volume per atom in our tests, it missed measured formation enthalpies by 0.06 eV per atom and volumes by 1.7% on average. Its competing phases and elements may have used any of our builds. Put on one zero, their energies agreed within 0.13 meV per atom in nine of ten, but about one magnetic run in fifty ended in another state."}}, "run_times": {"relaxation_and_ground_state": ["Our DFT code, r²SCAN+rVV10 single point, 3 runs (10 atoms): from 12 s (24 k-points) to 21 s (128 k-points) on 4 vCPUs (Intel Xeon), summing to 51 s.", "Our DFT code, r²SCAN+rVV10 relaxation (10 atoms, 36 k-points, 5 steps): 23 s on 4 vCPUs (Intel Xeon).", "Our DFT code, r²SCAN+rVV10 single point with band energies (10 atoms, 36 k-points, bands at 63 k-points): 5 s on 16 vCPUs (AMD EPYC).", "Our DFT code, r²SCAN+rVV10 single point with band energies (10 atoms, 36 k-points, bands at 4 k-points): 18 s on 4 vCPUs (Intel Xeon).", "Our DFT code, r²SCAN+rVV10+SOC single point with band energies, 2 runs (10 atoms, 24 k-points): 8 s (with a search for the band edges over many further k-points) and 16 s (bands at 9 k-points) on 16 vCPUs.", "Together these used 14 vCPU-minutes."]}}